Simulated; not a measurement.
{"material": "amorphous Al₀.₅Si₀.₅N₁.₁₇ on 4H-SiC", "family": "amorphous insulators on GaN and silicon carbide", "design": {"channel": "4H-SiC", "host": "Al", "guest": "Si", "share": 0.5, "nitrogen": 1}, "what": "one periodic stack of amorphous Al₀.₅Si₀.₅N₁.₁₇ and 4H-SiC(0001), with two interfaces", "formula": "Al30C120H24N78Si150", "method": "Quenched from the melt with the learned potential PET-MAD, and partly relaxed in r²SCAN with the channel's inner planes held. The barriers use this stack's line-up, HSE06 edges for the channel, and dielectric-dependent PBE0 edges for the vibrating glass. The channel is two mirrored halves, whose backs are capped with hydrogen and face each other across a gap.", "check_against_measurements": {"summary": "Barriers for holes were compared with 18 photoemission values from three groups, mostly of simple oxides on GaN. A change of insulator within one group's values was 0.63 eV off, against 1.03 eV for predicting no change, but among the metal oxides alone it was hardly better than predicting no change. Barriers for electrons failed the same check (1.6 eV off, no better than no change), and oxynitrides, the interface's own dipole and the other properties are unchecked.", "properties": {"barrier for holes": {"bar": "missed, with an error in a change of 0.63 eV, where 0.5 was allowed and predicting no change gives 1.03", "least_change_taken_as_resolved": "0.65 eV"}}, "failed": {"barrier for electrons": "an error in a change of 1.63 eV, against a bar of 0.50 and 1.60 for predicting no change"}}, "known_limit": "Against 12 measured cases on GaN and SiC, ten of this method's conduction edges were within about 0.8 eV, as often high as low. MgO's was about 3 eV too low, and that of an oxide of Al and Ti 1.5 eV too high. So a change in the barrier for electrons between insulators was no better than predicting none.", "caveats": ["By our own rule, a cell is partly crystallised if its cations' strongest Bragg peak is over half a perfect crystal's. Glassy ones have 0.15 to 0.4 of it, and some lie between.", "The hybrid's gaps of these glasses can miss those of real films by about 2 eV either way. Silica's is 9.9 eV against a measured 8.9 (Afanas'ev and Stesmans, 2000), and MgO's barriers on GaN are 2.3 eV for holes and 0.1 for electrons, against a measured 1.2 and 2.8 (Supardan and colleagues, 2019)."], "quench_ps": 13.8, "partly_crystallised": false, "strongest_bragg_peak_of_the_cations": 0.252, "barriers_ev": {"electrons": 0.258, "holes": 0.868}, "r2scan_gap_at_one_k_point_ev": 2.423, "largest_force_left_ev_angstrom": 0.095, "structure_from_learned_potential": {"lattice_angstrom": [[9.228, 5.328, 0.0], [-9.228, 5.328, 0.0], [0.0, 0.0, 45.029]], "sites_fractional": [["Si", 0.9908, 0.4866, 0.6096], ["Si", 0.166, 0.823, 0.6086], ["Si", 0.0079, 0.0024, 0.6094], ["Si", 0.1738, 0.3304, 0.6096], ["Si", 0.3303, 0.661, 0.6097], ["Si", 0.3353, 0.1621, 0.6058], ["Si", 0.505, 0.506, 0.6124], ["Si", 0.6685, 0.8312, 0.6074], ["Si", 0.4983, 0.9931, 0.6062], ["Si", 0.6613, 0.33, 0.6104], ["Si", 0.8301, 0.6668, 0.6105], ["Si", 0.8336, 0.1619, 0.6097], ["C", 0.1615, 0.6555, 0.5949], ["C", 0.3312, 0.9921, 0.5933], ["C", 0.1697, 0.1656, 0.5932], ["C", 0.337, 0.4999, 0.5957], ["C", 0.4977, 0.8271, 0.5942], ["C", 0.5016, 0.3361, 0.5957], ["C", 0.667, 0.6643, 0.5944], ["C", 0.8369, 0.9995, 0.5949], ["C", 0.6665, 0.1658, 0.5949], ["C", 0.8291, 0.4962, 0.5967], ["C", 0.0005, 0.8299, 0.5954], ["C", 0.0009, 0.3276, 0.5958], ["Si", 0.1654, 0.6641, 0.5529], ["Si", 0.3323, 0.9981, 0.5521], ["Si", 0.1667, 0.1666, 0.5523], ["Si", 0.3345, 0.5003, 0.5535], ["Si", 0.499, 0.8316, 0.5525], ["Si", 0.5011, 0.3352, 0.5532], ["Si", 0.6664, 0.6657, 0.5529], ["Si", 0.8344, 0.0004, 0.553], ["Si", 0.6669, 0.1672, 0.5529], ["Si", 0.8322, 0.4993, 0.5535], ["Si", 0.9998, 0.8327, 0.5533], ["Si", 0.0004, 0.3324, 0.5533], ["C", 0.1667, 0.5, 0.5388], ["C", 0.3333, 0.8333, 0.5388], ["C", 0.1667, 1.0, 0.5388], ["C", 0.3333, 0.3333, 0.5388], ["C", 0.5, 0.6667, 0.5388], ["C", 0.5, 0.1667, 0.5388], ["C", 0.6667, 0.5, 0.5388], ["C", 0.8333, 0.8333, 0.5388], ["C", 0.6667, 1.0, 0.5388], ["C", 0.8333, 0.3333, 0.5388], ["C", 0.0, 0.6667, 0.5388], ["C", 0.0, 0.1667, 0.5388], ["Si", 0.1667, 0.5, 0.4968], ["Si", 0.3333, 0.8333, 0.4968], ["Si", 0.1667, 1.0, 0.4968], ["Si", 0.3333, 0.3333, 0.4968], ["Si", 0.5, 0.6667, 0.4968], ["Si", 0.5, 0.1667, 0.4968], ["Si", 0.6667, 0.5, 0.4968], ["Si", 0.8333, 0.8333, 0.4968], ["Si", 0.6667, 1.0, 0.4968], ["Si", 0.8333, 0.3333, 0.4968], ["Si", 0.0, 0.6667, 0.4968], ["Si", 0.0, 0.1667, 0.4968], ["C", 0.1667, 0.6667, 0.4828], ["C", 0.3333, 0.0, 0.4828], ["C", 0.1667, 0.1667, 0.4828], ["C", 0.3333, 0.5, 0.4828], ["C", 0.5, 0.8333, 0.4828], ["C", 0.5, 0.3333, 0.4828], ["C", 0.6667, 0.6667, 0.4828], ["C", 0.8333, 0.0, 0.4828], ["C", 0.6667, 0.1667, 0.4828], ["C", 0.8333, 0.5, 0.4828], ["C", 0.0, 0.8333, 0.4828], ["C", 0.0, 0.3333, 0.4828], ["Si", 0.1667, 0.6667, 0.4408], ["Si", 0.3333, 0.0, 0.4408], ["Si", 0.1667, 0.1667, 0.4408], ["Si", 0.3333, 0.5, 0.4408], ["Si", 0.5, 0.8333, 0.4408], ["Si", 0.5, 0.3333, 0.4408], ["Si", 0.6667, 0.6667, 0.4408], ["Si", 0.8333, 0.0, 0.4408], ["Si", 0.6667, 0.1667, 0.4408], ["Si", 0.8333, 0.5, 0.4408], ["Si", 0.0, 0.8333, 0.4408], ["Si", 0.0, 0.3333, 0.4408], ["C", 1.0, 0.5, 0.427], ["C", 0.1667, 0.8333, 0.427], ["C", 0.0, 0.0, 0.427], ["C", 0.1667, 0.3333, 0.427], ["C", 0.3333, 0.6667, 0.427], ["C", 0.3333, 0.1667, 0.427], ["C", 0.5, 0.5, 0.427], ["C", 0.6667, 0.8333, 0.427], ["C", 0.5, 1.0, 0.427], ["C", 0.6667, 0.3333, 0.427], ["C", 0.8333, 0.6667, 0.427], ["C", 0.8333, 0.1667, 0.427], ["Si", 1.0, 0.5, 0.3849], ["Si", 0.1667, 0.8333, 0.3849], ["Si", 0.0, 0.0, 0.3849], ["Si", 0.1667, 0.3333, 0.3849], ["Si", 0.3333, 0.6667, 0.3849], ["Si", 0.3333, 0.1667, 0.3849], ["Si", 0.5, 0.5, 0.3849], ["Si", 0.6667, 0.8333, 0.3849], ["Si", 0.5, 1.0, 0.3849], ["Si", 0.6667, 0.3333, 0.3849], ["Si", 0.8333, 0.6667, 0.3849], ["Si", 0.8333, 0.1667, 0.3849], ["C", 0.1667, 0.6667, 0.3709], ["C", 0.3333, 0.0, 0.3709], ["C", 0.1667, 0.1667, 0.3709], ["C", 0.3333, 0.5, 0.3709], ["C", 0.5, 0.8333, 0.3709], ["C", 0.5, 0.3333, 0.3709], ["C", 0.6667, 0.6667, 0.3709], ["C", 0.8333, 0.0, 0.3709], ["C", 0.6667, 0.1667, 0.3709], ["C", 0.8333, 0.5, 0.3709], ["C", 0.0, 0.8333, 0.3709], ["C", 0.0, 0.3333, 0.3709], ["H", 0.1667, 0.6667, 0.3472], ["H", 0.3333, 0.0, 0.3472], ["H", 0.1667, 0.1667, 0.3472], ["H", 0.3333, 0.5, 0.3472], ["H", 0.5, 0.8333, 0.3472], ["H", 0.5, 0.3333, 0.3472], ["H", 0.6667, 0.6667, 0.3472], ["H", 0.8333, 0.0, 0.3472], ["H", 0.6667, 0.1667, 0.3472], ["H", 0.8333, 0.5, 0.3472], ["H", 0.0, 0.8333, 0.3472], ["H", 0.0, 0.3333, 0.3472], ["Si", 0.0045, 0.5102, 0.001], ["Si", 0.163, 0.8426, 0.9995], ["Si", 0.9986, 0.0103, 0.9985], ["Si", 0.1707, 0.3409, 0.9998], ["Si", 0.3374, 0.6759, 0.0012], ["Si", 0.3304, 0.1758, 0.9971], ["Si", 0.5005, 0.5141, 0.0008], ["Si", 0.6672, 0.8454, 0.0021], ["Si", 0.5026, 0.0122, 0.9963], ["Si", 0.6666, 0.3441, 0.997], ["Si", 0.8313, 0.6764, 0.0027], ["Si", 0.8365, 0.1831, 0.9982], ["C", 0.1692, 0.6767, 0.0143], ["C", 0.3341, 0.0095, 0.0117], ["C", 0.1666, 0.1724, 0.0138], ["C", 0.3334, 0.5075, 0.0146], ["C", 0.5003, 0.8446, 0.0141], ["C", 0.5005, 0.3423, 0.012], ["C", 0.6653, 0.6769, 0.0161], ["C", 0.8346, 0.0132, 0.0135], ["C", 0.6677, 0.1782, 0.0122], ["C", 0.8342, 0.5063, 0.0135], ["C", 0.9995, 0.844, 0.0142], ["C", 0.0034, 0.3426, 0.0137], ["Si", 0.1671, 0.6684, 0.0561], ["Si", 0.3338, 0.0021, 0.0546], ["Si", 0.1667, 0.1671, 0.0555], ["Si", 0.3333, 0.5009, 0.0562], ["Si", 0.4999, 0.8357, 0.0559], ["Si", 0.5001, 0.3343, 0.055], ["Si", 0.6661, 0.6681, 0.0569], ["Si", 0.834, 0.0029, 0.0556], ["Si", 0.6667, 0.1687, 0.0549], ["Si", 0.833, 0.4999, 0.0558], ["Si", 0.0006, 0.836, 0.0559], ["Si", 0.0003, 0.3343, 0.0558], ["C", 0.1667, 0.5, 0.0698], ["C", 0.3333, 0.8333, 0.0698], ["C", 0.1667, 1.0, 0.0698], ["C", 0.3333, 0.3333, 0.0698], ["C", 0.5, 0.6667, 0.0698], ["C", 0.5, 0.1667, 0.0698], ["C", 0.6667, 0.5, 0.0698], ["C", 0.8333, 0.8333, 0.0698], ["C", 0.6667, 1.0, 0.0698], ["C", 0.8333, 0.3333, 0.0698], ["C", 0.0, 0.6667, 0.0698], ["C", 0.0, 0.1667, 0.0698], ["Si", 0.1667, 0.5, 0.1118], ["Si", 0.3333, 0.8333, 0.1118], ["Si", 0.1667, 1.0, 0.1118], ["Si", 0.3333, 0.3333, 0.1118], ["Si", 0.5, 0.6667, 0.1118], ["Si", 0.5, 0.1667, 0.1118], ["Si", 0.6667, 0.5, 0.1118], ["Si", 0.8333, 0.8333, 0.1118], ["Si", 0.6667, 1.0, 0.1118], ["Si", 0.8333, 0.3333, 0.1118], ["Si", 0.0, 0.6667, 0.1118], ["Si", 0.0, 0.1667, 0.1118], ["C", 0.1667, 0.6667, 0.1258], ["C", 0.3333, 0.0, 0.1258], ["C", 0.1667, 0.1667, 0.1258], ["C", 0.3333, 0.5, 0.1258], ["C", 0.5, 0.8333, 0.1258], ["C", 0.5, 0.3333, 0.1258], ["C", 0.6667, 0.6667, 0.1258], ["C", 0.8333, 0.0, 0.1258], ["C", 0.6667, 0.1667, 0.1258], ["C", 0.8333, 0.5, 0.1258], ["C", 0.0, 0.8333, 0.1258], ["C", 0.0, 0.3333, 0.1258], ["Si", 0.1667, 0.6667, 0.1678], ["Si", 0.3333, 0.0, 0.1678], ["Si", 0.1667, 0.1667, 0.1678], ["Si", 0.3333, 0.5, 0.1678], ["Si", 0.5, 0.8333, 0.1678], ["Si", 0.5, 0.3333, 0.1678], ["Si", 0.6667, 0.6667, 0.1678], ["Si", 0.8333, 0.0, 0.1678], ["Si", 0.6667, 0.1667, 0.1678], ["Si", 0.8333, 0.5, 0.1678], ["Si", 0.0, 0.8333, 0.1678], ["Si", 0.0, 0.3333, 0.1678], ["C", 1.0, 0.5, 0.1816], ["C", 0.1667, 0.8333, 0.1816], ["C", 0.0, 0.0, 0.1816], ["C", 0.1667, 0.3333, 0.1816], ["C", 0.3333, 0.6667, 0.1816], ["C", 0.3333, 0.1667, 0.1816], ["C", 0.5, 0.5, 0.1816], ["C", 0.6667, 0.8333, 0.1816], ["C", 0.5, 1.0, 0.1816], ["C", 0.6667, 0.3333, 0.1816], ["C", 0.8333, 0.6667, 0.1816], ["C", 0.8333, 0.1667, 0.1816], ["Si", 1.0, 0.5, 0.2237], ["Si", 0.1667, 0.8333, 0.2237], ["Si", 0.0, 0.0, 0.2237], ["Si", 0.1667, 0.3333, 0.2237], ["Si", 0.3333, 0.6667, 0.2237], ["Si", 0.3333, 0.1667, 0.2237], ["Si", 0.5, 0.5, 0.2237], ["Si", 0.6667, 0.8333, 0.2237], ["Si", 0.5, 1.0, 0.2237], ["Si", 0.6667, 0.3333, 0.2237], ["Si", 0.8333, 0.6667, 0.2237], ["Si", 0.8333, 0.1667, 0.2237], ["C", 0.1667, 0.6667, 0.2377], ["C", 0.3333, 0.0, 0.2377], ["C", 0.1667, 0.1667, 0.2377], ["C", 0.3333, 0.5, 0.2377], ["C", 0.5, 0.8333, 0.2377], ["C", 0.5, 0.3333, 0.2377], ["C", 0.6667, 0.6667, 0.2377], ["C", 0.8333, 0.0, 0.2377], ["C", 0.6667, 0.1667, 0.2377], ["C", 0.8333, 0.5, 0.2377], ["C", 0.0, 0.8333, 0.2377], ["C", 0.0, 0.3333, 0.2377], ["H", 0.1667, 0.6667, 0.2614], ["H", 0.3333, 0.0, 0.2614], ["H", 0.1667, 0.1667, 0.2614], ["H", 0.3333, 0.5, 0.2614], ["H", 0.5, 0.8333, 0.2614], ["H", 0.5, 0.3333, 0.2614], ["H", 0.6667, 0.6667, 0.2614], ["H", 0.8333, 0.0, 0.2614], ["H", 0.6667, 0.1667, 0.2614], ["H", 0.8333, 0.5, 0.2614], ["H", 0.0, 0.8333, 0.2614], ["H", 0.0, 0.3333, 0.2614], ["N", 0.9469, 0.0577, 0.8382], ["N", 0.7393, 0.4087, 0.8288], ["Al", 0.6735, 0.1858, 0.9391], ["N", 0.7718, 0.8043, 0.8137], ["Si", 0.8093, 0.6759, 0.8963], ["Al", 0.3502, 0.3549, 0.7818], ["N", 0.9437, 0.6649, 0.9149], ["Si", 0.672, 0.0953, 0.7688], ["N", 0.6876, 0.7033, 0.915], ["Si", 0.8132, 0.3021, 0.6636], ["Al", 0.3387, 0.4939, 0.6664], ["Al", 0.9639, 0.8751, 0.84], ["Al", 0.0088, 0.8345, 0.6593], ["N", 0.6695, 0.017, 0.8019], ["N", 0.5081, 0.5376, 0.9618], ["Al", 0.0298, 0.6829, 0.7149], ["N", 0.453, 0.7348, 0.9066], ["Si", 0.107, 0.8267, 0.925], ["Si", 0.9284, 0.5256, 0.8251], ["Al", 0.2375, 0.5601, 0.8326], ["N", 0.2951, 0.7227, 0.7542], ["Si", 0.5091, 0.4209, 0.8802], ["N", 0.5247, 0.0213, 0.9587], ["Al", 0.3703, 0.8371, 0.6735], ["Al", 0.6625, 0.9828, 0.6608], ["Al", 0.5801, 0.6425, 0.814], ["N", 0.5087, 0.4751, 0.841], ["Si", 0.3491, 0.7944, 0.8889], ["N", 0.8579, 0.5136, 0.715], ["N", 0.4217, 0.0494, 0.694], ["N", 0.3136, 0.4631, 0.7074], ["N", 0.4719, 0.2294, 0.7988], ["Si", 0.3226, 0.3281, 0.8442], ["Al", 0.3095, 0.0499, 0.8792], ["N", 0.8102, 0.6679, 0.9658], ["N", 0.4968, 0.9916, 0.6447], ["N", 0.2674, 0.4725, 0.7738], ["N", 0.0405, 0.8414, 0.6986], ["Al", 0.5244, 0.8652, 0.9415], ["N", 0.3048, 0.6485, 0.6495], ["N", 0.3427, 0.1544, 0.6434], ["N", 0.2072, 0.7426, 0.9144], ["N", 0.7155, 0.7611, 0.7018], ["Si", 0.079, 0.401, 0.7788], ["N", 0.1788, 0.9666, 0.8466], ["Si", 0.1401, 0.048, 0.7555], ["Si", 0.1312, 0.6226, 0.6608], ["Si", 0.323, 0.8905, 0.7633], ["Al", 0.6388, 0.592, 0.7482], ["N", 0.0163, 0.5209, 0.9609], ["Si", 0.6305, 0.0539, 0.8827], ["Si", 0.1554, 0.1775, 0.9457], ["N", 0.3382, 0.6818, 0.9622], ["Si", 0.8444, 0.3655, 0.7326], ["Si", 0.6804, 0.7015, 0.6632], ["Al", 0.2968, 0.0787, 0.8135], ["N", 0.2373, 0.2323, 0.8138], ["Al", 0.4793, 0.363, 0.9445], ["N", 0.4986, 0.0437, 0.7516], ["Si", 0.198, 0.1703, 0.6593], ["N", 0.1673, 0.9833, 0.9084], ["N", 0.8249, 0.6866, 0.6488], ["N", 0.2296, 0.4077, 0.8572], ["Al", 0.2306, 0.0008, 0.7063], ["N", 0.3875, 0.2436, 0.8683], ["N", 0.3965, 0.4272, 0.9086], ["N", 0.441, 0.9781, 0.8819], ["Si", 0.7667, 0.9661, 0.8262], ["N", 0.5223, 0.5392, 0.6515], ["Si", 0.6759, 0.689, 0.9515], ["N", 0.059, 0.982, 0.7909], ["N", 0.1553, 0.7906, 0.6471], ["N", 0.9428, 0.4978, 0.8627], ["N", 0.7312, 0.0313, 0.7383], ["N", 0.0437, 0.0152, 0.6468], ["N", 0.2476, 0.1768, 0.695], ["N", 0.9742, 0.7125, 0.8162], ["N", 0.8456, 0.201, 0.9582], ["N", 0.6671, 0.3544, 0.9555], ["Al", 0.6771, 0.4089, 0.6966], ["N", 0.9972, 0.2165, 0.7836], ["N", 0.8769, 0.8356, 0.8765], ["Al", 0.6513, 0.8235, 0.8915], ["N", 0.9985, 0.0305, 0.9599], ["N", 0.2059, 0.9333, 0.7462], ["N", 0.3208, 0.1974, 0.9589], ["N", 0.1503, 0.8166, 0.962], ["N", 0.7059, 0.235, 0.89], ["N", 0.1444, 0.4678, 0.9115], ["N", 0.1779, 0.6618, 0.6977], ["Al", 0.2134, 0.545, 0.7251], ["Si", 0.0519, 0.1323, 0.8078], ["Si", 0.6291, 0.8359, 0.7232], ["N", 0.6949, 0.9948, 0.9133], ["Si", 0.3918, 0.6583, 0.7722], ["N", 0.669, 0.8349, 0.6449], ["N", 0.9724, 0.4672, 0.65], ["N", 0.732, 0.2468, 0.7015], ["Si", 0.1859, 0.6824, 0.9511], ["N", 0.5467, 0.7081, 0.7508], ["Si", 0.9023, 0.7921, 0.7886], ["Al", 0.8987, 0.8476, 0.721], ["N", 0.0035, 0.0344, 0.7342], ["N", 0.6506, 0.3063, 0.6522], ["N", 0.0973, 0.1908, 0.9087], ["Si", 0.2035, 0.3638, 0.894], ["Si", 0.7615, 0.3892, 0.8686], ["Si", 0.4732, 0.1318, 0.6593], ["N", 0.3314, 0.9112, 0.8031], ["Al", 0.9384, 0.1522, 0.7446], ["Al", 0.1769, 0.804, 0.83], ["Al", 0.4916, 0.8907, 0.8203], ["Al", 0.0348, 0.0143, 0.8894], ["Si", 0.3417, 0.3217, 0.7178], ["N", 0.2945, 0.2237, 0.752], ["N", 0.8166, 0.1593, 0.6484], ["N", 0.2027, 0.3249, 0.6468], ["Si", 0.5739, 0.0589, 0.7144], ["N", 0.0158, 0.3872, 0.7407], ["N", 0.431, 0.6924, 0.8111], ["N", 0.1727, 0.3398, 0.9615], ["N", 0.0643, 0.5024, 0.8076], ["N", 0.6909, 0.4889, 0.8865], ["Al", 0.8259, 0.0223, 0.9449], ["N", 0.7288, 0.2797, 0.7618], ["N", 0.6719, 0.8437, 0.9633], ["Si", 0.5863, 0.3933, 0.8135], ["N", 0.5654, 0.5017, 0.7861], ["N", 0.841, 0.7237, 0.755], ["N", 0.549, 0.899, 0.6971], ["N", 0.5401, 0.3924, 0.7249], ["Al", 0.3664, 0.5598, 0.9334], ["Al", 0.8512, 0.5405, 0.9475], ["Al", 0.0867, 0.5831, 0.8888], ["N", 0.6386, 0.9255, 0.8553], ["Al", 0.5279, 0.2448, 0.7585], ["Al", 0.0289, 0.3618, 0.9442], ["N", 0.238, 0.7021, 0.8578]]}, "structure_after_r2scan": {"lattice_angstrom": [[9.228, 5.328, 0.0], [-9.228, 5.328, 0.0], [0.0, 0.0, 45.029]], "sites_fractional": [["Si", 0.9902, 0.4841, 0.6095], ["Si", 0.1657, 0.8204, 0.6086], ["Si", 0.0076, 0.9995, 0.6094], ["Si", 0.1733, 0.3272, 0.6096], ["Si", 0.3296, 0.6581, 0.6094], ["Si", 0.3354, 0.1598, 0.6061], ["Si", 0.5046, 0.5034, 0.6121], ["Si", 0.6678, 0.8286, 0.6075], ["Si", 0.498, 0.9912, 0.6063], ["Si", 0.6611, 0.3278, 0.6103], ["Si", 0.8296, 0.6647, 0.6103], ["Si", 0.833, 0.1593, 0.6095], ["C", 0.1613, 0.6535, 0.5948], ["C", 0.331, 0.9901, 0.5935], ["C", 0.1694, 0.163, 0.5934], ["C", 0.336, 0.4972, 0.5956], ["C", 0.4974, 0.8253, 0.5943], ["C", 0.5013, 0.3337, 0.5957], ["C", 0.6666, 0.6623, 0.5943], ["C", 0.8363, 0.9968, 0.595], ["C", 0.6661, 0.1639, 0.595], ["C", 0.829, 0.4945, 0.5968], ["C", 0.0004, 0.8275, 0.5954], ["C", 0.0008, 0.3256, 0.5959], ["Si", 0.1653, 0.6637, 0.5528], ["Si", 0.3321, 0.9977, 0.5522], ["Si", 0.1667, 0.1662, 0.5523], ["Si", 0.3344, 0.4998, 0.5534], ["Si", 0.4989, 0.8312, 0.5525], ["Si", 0.501, 0.3348, 0.5532], ["Si", 0.6663, 0.6655, 0.5528], ["Si", 0.8345, 0.0, 0.553], ["Si", 0.6667, 0.1669, 0.5529], ["Si", 0.832, 0.499, 0.5535], ["Si", 0.9998, 0.8324, 0.5532], ["Si", 0.0004, 0.3319, 0.5533], ["C", 0.1667, 0.5, 0.5388], ["C", 0.3333, 0.8333, 0.5388], ["C", 0.1667, 1.0, 0.5388], ["C", 0.3333, 0.3333, 0.5388], ["C", 0.5, 0.6667, 0.5388], ["C", 0.5, 0.1667, 0.5388], ["C", 0.6667, 0.5, 0.5388], ["C", 0.8333, 0.8333, 0.5388], ["C", 0.6667, 1.0, 0.5388], ["C", 0.8333, 0.3333, 0.5388], ["C", 0.0, 0.6667, 0.5388], ["C", 0.0, 0.1667, 0.5388], ["Si", 0.1667, 0.5, 0.4968], ["Si", 0.3333, 0.8333, 0.4968], ["Si", 0.1667, 1.0, 0.4968], ["Si", 0.3333, 0.3333, 0.4968], ["Si", 0.5, 0.6667, 0.4968], ["Si", 0.5, 0.1667, 0.4968], ["Si", 0.6667, 0.5, 0.4968], ["Si", 0.8333, 0.8333, 0.4968], ["Si", 0.6667, 1.0, 0.4968], ["Si", 0.8333, 0.3333, 0.4968], ["Si", 0.0, 0.6667, 0.4968], ["Si", 0.0, 0.1667, 0.4968], ["C", 0.1667, 0.6667, 0.4828], ["C", 0.3333, 0.0, 0.4828], ["C", 0.1667, 0.1667, 0.4828], ["C", 0.3333, 0.5, 0.4828], ["C", 0.5, 0.8333, 0.4828], ["C", 0.5, 0.3333, 0.4828], ["C", 0.6667, 0.6667, 0.4828], ["C", 0.8333, 0.0, 0.4828], ["C", 0.6667, 0.1667, 0.4828], ["C", 0.8333, 0.5, 0.4828], ["C", 0.0, 0.8333, 0.4828], ["C", 0.0, 0.3333, 0.4828], ["Si", 0.1667, 0.6667, 0.4408], ["Si", 0.3333, 0.0, 0.4408], ["Si", 0.1667, 0.1667, 0.4408], ["Si", 0.3333, 0.5, 0.4408], ["Si", 0.5, 0.8333, 0.4408], ["Si", 0.5, 0.3333, 0.4408], ["Si", 0.6667, 0.6667, 0.4408], ["Si", 0.8333, 0.0, 0.4408], ["Si", 0.6667, 0.1667, 0.4408], ["Si", 0.8333, 0.5, 0.4408], ["Si", 0.0, 0.8333, 0.4408], ["Si", 0.0, 0.3333, 0.4408], ["C", 1.0, 0.5, 0.427], ["C", 0.1667, 0.8333, 0.427], ["C", 0.0, 0.0, 0.427], ["C", 0.1667, 0.3333, 0.427], ["C", 0.3333, 0.6667, 0.427], ["C", 0.3333, 0.1667, 0.427], ["C", 0.5, 0.5, 0.427], ["C", 0.6667, 0.8333, 0.427], ["C", 0.5, 1.0, 0.427], ["C", 0.6667, 0.3333, 0.427], ["C", 0.8333, 0.6667, 0.427], ["C", 0.8333, 0.1667, 0.427], ["Si", 1.0, 0.5, 0.3849], ["Si", 0.1667, 0.8333, 0.3849], ["Si", 0.0, 0.0, 0.3849], ["Si", 0.1667, 0.3333, 0.3849], ["Si", 0.3333, 0.6667, 0.3849], ["Si", 0.3333, 0.1667, 0.3849], ["Si", 0.5, 0.5, 0.3849], ["Si", 0.6667, 0.8333, 0.3849], ["Si", 0.5, 1.0, 0.3849], ["Si", 0.6667, 0.3333, 0.3849], ["Si", 0.8333, 0.6667, 0.3849], ["Si", 0.8333, 0.1667, 0.3849], ["C", 0.1667, 0.6667, 0.3709], ["C", 0.3333, 0.0, 0.3709], ["C", 0.1667, 0.1667, 0.3709], ["C", 0.3333, 0.5, 0.3709], ["C", 0.5, 0.8333, 0.3709], ["C", 0.5, 0.3333, 0.3709], ["C", 0.6667, 0.6667, 0.3709], ["C", 0.8333, 0.0, 0.3709], ["C", 0.6667, 0.1667, 0.3709], ["C", 0.8333, 0.5, 0.3709], ["C", 0.0, 0.8333, 0.3709], ["C", 0.0, 0.3333, 0.3709], ["H", 0.1667, 0.6667, 0.3472], ["H", 0.3333, 0.0, 0.3472], ["H", 0.1667, 0.1667, 0.3472], ["H", 0.3333, 0.5, 0.3472], ["H", 0.5, 0.8333, 0.3472], ["H", 0.5, 0.3333, 0.3472], ["H", 0.6667, 0.6667, 0.3472], ["H", 0.8333, 0.0, 0.3472], ["H", 0.6667, 0.1667, 0.3472], ["H", 0.8333, 0.5, 0.3472], ["H", 0.0, 0.8333, 0.3472], ["H", 0.0, 0.3333, 0.3472], ["Si", 0.0038, 0.507, 0.0012], ["Si", 0.1625, 0.8392, 0.9995], ["Si", 0.9978, 0.0069, 0.9987], ["Si", 0.17, 0.3378, 1.0], ["Si", 0.3369, 0.6729, 0.0014], ["Si", 0.3291, 0.1722, 0.9973], ["Si", 0.4998, 0.5108, 0.0009], ["Si", 0.6664, 0.8412, 0.0021], ["Si", 0.502, 0.0084, 0.9963], ["Si", 0.6655, 0.3407, 0.9972], ["Si", 0.8312, 0.6737, 0.0025], ["Si", 0.8352, 0.1794, 0.9983], ["C", 0.1687, 0.6738, 0.0143], ["C", 0.3336, 0.0064, 0.0116], ["C", 0.1658, 0.1698, 0.0139], ["C", 0.3328, 0.5047, 0.0147], ["C", 0.5, 0.8415, 0.014], ["C", 0.4996, 0.3394, 0.012], ["C", 0.6651, 0.6738, 0.016], ["C", 0.8334, 0.0098, 0.0134], ["C", 0.6669, 0.1752, 0.0122], ["C", 0.8339, 0.5037, 0.0135], ["C", 0.9992, 0.8411, 0.0141], ["C", 0.0025, 0.3393, 0.0137], ["Si", 0.1671, 0.6679, 0.0561], ["Si", 0.3335, 0.0014, 0.0546], ["Si", 0.1665, 0.1665, 0.0556], ["Si", 0.3332, 0.5005, 0.0563], ["Si", 0.4998, 0.8352, 0.0559], ["Si", 0.4999, 0.3337, 0.0551], ["Si", 0.666, 0.6678, 0.0569], ["Si", 0.8337, 0.0023, 0.0556], ["Si", 0.6665, 0.1682, 0.0549], ["Si", 0.833, 0.4994, 0.0558], ["Si", 0.0005, 0.8356, 0.0559], ["Si", 0.0001, 0.3337, 0.0558], ["C", 0.1667, 0.5, 0.0698], ["C", 0.3333, 0.8333, 0.0698], ["C", 0.1667, 1.0, 0.0698], ["C", 0.3333, 0.3333, 0.0698], ["C", 0.5, 0.6667, 0.0698], ["C", 0.5, 0.1667, 0.0698], ["C", 0.6667, 0.5, 0.0698], ["C", 0.8333, 0.8333, 0.0698], ["C", 0.6667, 1.0, 0.0698], ["C", 0.8333, 0.3333, 0.0698], ["C", 0.0, 0.6667, 0.0698], ["C", 0.0, 0.1667, 0.0698], ["Si", 0.1667, 0.5, 0.1118], ["Si", 0.3333, 0.8333, 0.1118], ["Si", 0.1667, 1.0, 0.1118], ["Si", 0.3333, 0.3333, 0.1118], ["Si", 0.5, 0.6667, 0.1118], ["Si", 0.5, 0.1667, 0.1118], ["Si", 0.6667, 0.5, 0.1118], ["Si", 0.8333, 0.8333, 0.1118], ["Si", 0.6667, 1.0, 0.1118], ["Si", 0.8333, 0.3333, 0.1118], ["Si", 0.0, 0.6667, 0.1118], ["Si", 0.0, 0.1667, 0.1118], ["C", 0.1667, 0.6667, 0.1258], ["C", 0.3333, 0.0, 0.1258], ["C", 0.1667, 0.1667, 0.1258], ["C", 0.3333, 0.5, 0.1258], ["C", 0.5, 0.8333, 0.1258], ["C", 0.5, 0.3333, 0.1258], ["C", 0.6667, 0.6667, 0.1258], ["C", 0.8333, 0.0, 0.1258], ["C", 0.6667, 0.1667, 0.1258], ["C", 0.8333, 0.5, 0.1258], ["C", 0.0, 0.8333, 0.1258], ["C", 0.0, 0.3333, 0.1258], ["Si", 0.1667, 0.6667, 0.1678], ["Si", 0.3333, 0.0, 0.1678], ["Si", 0.1667, 0.1667, 0.1678], ["Si", 0.3333, 0.5, 0.1678], ["Si", 0.5, 0.8333, 0.1678], ["Si", 0.5, 0.3333, 0.1678], ["Si", 0.6667, 0.6667, 0.1678], ["Si", 0.8333, 0.0, 0.1678], ["Si", 0.6667, 0.1667, 0.1678], ["Si", 0.8333, 0.5, 0.1678], ["Si", 0.0, 0.8333, 0.1678], ["Si", 0.0, 0.3333, 0.1678], ["C", 1.0, 0.5, 0.1816], ["C", 0.1667, 0.8333, 0.1816], ["C", 0.0, 0.0, 0.1816], ["C", 0.1667, 0.3333, 0.1816], ["C", 0.3333, 0.6667, 0.1816], ["C", 0.3333, 0.1667, 0.1816], ["C", 0.5, 0.5, 0.1816], ["C", 0.6667, 0.8333, 0.1816], ["C", 0.5, 1.0, 0.1816], ["C", 0.6667, 0.3333, 0.1816], ["C", 0.8333, 0.6667, 0.1816], ["C", 0.8333, 0.1667, 0.1816], ["Si", 1.0, 0.5, 0.2237], ["Si", 0.1667, 0.8333, 0.2237], ["Si", 0.0, 0.0, 0.2237], ["Si", 0.1667, 0.3333, 0.2237], ["Si", 0.3333, 0.6667, 0.2237], ["Si", 0.3333, 0.1667, 0.2237], ["Si", 0.5, 0.5, 0.2237], ["Si", 0.6667, 0.8333, 0.2237], ["Si", 0.5, 1.0, 0.2237], ["Si", 0.6667, 0.3333, 0.2237], ["Si", 0.8333, 0.6667, 0.2237], ["Si", 0.8333, 0.1667, 0.2237], ["C", 0.1667, 0.6667, 0.2377], ["C", 0.3333, 0.0, 0.2377], ["C", 0.1667, 0.1667, 0.2377], ["C", 0.3333, 0.5, 0.2377], ["C", 0.5, 0.8333, 0.2377], ["C", 0.5, 0.3333, 0.2377], ["C", 0.6667, 0.6667, 0.2377], ["C", 0.8333, 0.0, 0.2377], ["C", 0.6667, 0.1667, 0.2377], ["C", 0.8333, 0.5, 0.2377], ["C", 0.0, 0.8333, 0.2377], ["C", 0.0, 0.3333, 0.2377], ["H", 0.1667, 0.6667, 0.2614], ["H", 0.3333, 0.0, 0.2614], ["H", 0.1667, 0.1667, 0.2614], ["H", 0.3333, 0.5, 0.2614], ["H", 0.5, 0.8333, 0.2614], ["H", 0.5, 0.3333, 0.2614], ["H", 0.6667, 0.6667, 0.2614], ["H", 0.8333, 0.0, 0.2614], ["H", 0.6667, 0.1667, 0.2614], ["H", 0.8333, 0.5, 0.2614], ["H", 0.0, 0.8333, 0.2614], ["H", 0.0, 0.3333, 0.2614], ["N", 0.947, 0.0469, 0.8386], ["N", 0.7383, 0.4011, 0.8293], ["Al", 0.6715, 0.1819, 0.9395], ["N", 0.7704, 0.7939, 0.8141], ["Si", 0.8064, 0.6653, 0.8963], ["Al", 0.3491, 0.3449, 0.7823], ["N", 0.9416, 0.655, 0.9147], ["Si", 0.6715, 0.0847, 0.7689], ["N", 0.6849, 0.6926, 0.9149], ["Si", 0.8137, 0.2971, 0.6638], ["Al", 0.339, 0.4889, 0.6664], ["Al", 0.9652, 0.865, 0.8403], ["Al", 0.0084, 0.8298, 0.6595], ["N", 0.6694, 0.0069, 0.8022], ["N", 0.5069, 0.5324, 0.9619], ["Al", 0.0285, 0.6737, 0.7145], ["N", 0.4518, 0.7269, 0.9069], ["Si", 0.1047, 0.8175, 0.9248], ["Si", 0.9271, 0.5148, 0.8256], ["Al", 0.236, 0.5486, 0.8325], ["N", 0.2926, 0.7105, 0.7545], ["Si", 0.5066, 0.4102, 0.8805], ["N", 0.5256, 0.0155, 0.9585], ["Al", 0.3693, 0.8319, 0.673], ["Al", 0.6617, 0.9789, 0.6608], ["Al", 0.5782, 0.6318, 0.8146], ["N", 0.5058, 0.4634, 0.8415], ["Si", 0.3473, 0.7841, 0.8889], ["N", 0.8582, 0.5036, 0.7153], ["N", 0.424, 0.0474, 0.6946], ["N", 0.3126, 0.4549, 0.7075], ["N", 0.4742, 0.2183, 0.7993], ["Si", 0.3202, 0.3157, 0.8445], ["Al", 0.3056, 0.0378, 0.8793], ["N", 0.8092, 0.6626, 0.9656], ["N", 0.4967, 0.9886, 0.6451], ["N", 0.2667, 0.4615, 0.7751], ["N", 0.0393, 0.833, 0.6988], ["Al", 0.5229, 0.8581, 0.9415], ["N", 0.3042, 0.6435, 0.6493], ["N", 0.3442, 0.1515, 0.6438], ["N", 0.2061, 0.7341, 0.9146], ["N", 0.7161, 0.7562, 0.7017], ["Si", 0.0789, 0.3901, 0.7792], ["N", 0.1798, 0.9551, 0.8463], ["Si", 0.1397, 0.0379, 0.7559], ["Si", 0.1313, 0.6179, 0.6607], ["Si", 0.3222, 0.8796, 0.7634], ["Al", 0.6369, 0.5817, 0.7488], ["N", 0.016, 0.5158, 0.9612], ["Si", 0.629, 0.0435, 0.8833], ["Si", 0.1538, 0.1727, 0.9459], ["N", 0.3378, 0.6772, 0.9623], ["Si", 0.8446, 0.355, 0.7328], ["Si", 0.6805, 0.6973, 0.663], ["Al", 0.3011, 0.0684, 0.814], ["N", 0.2376, 0.2187, 0.8141], ["Al", 0.4782, 0.3575, 0.9448], ["N", 0.4975, 0.0322, 0.7518], ["Si", 0.1978, 0.1654, 0.6594], ["N", 0.1614, 0.9716, 0.9077], ["N", 0.8253, 0.6849, 0.6486], ["N", 0.2268, 0.3957, 0.8571], ["Al", 0.2306, 0.9936, 0.7064], ["N", 0.3859, 0.2327, 0.8687], ["N", 0.3938, 0.4187, 0.9085], ["N", 0.4393, 0.968, 0.8823], ["Si", 0.7669, 0.9562, 0.8265], ["N", 0.5222, 0.5362, 0.6513], ["Si", 0.6745, 0.6828, 0.9515], ["N", 0.0556, 0.9701, 0.791], ["N", 0.1551, 0.7861, 0.6472], ["N", 0.9405, 0.4855, 0.8632], ["N", 0.7311, 0.0209, 0.7386], ["N", 0.0455, 0.0103, 0.6468], ["N", 0.2447, 0.1689, 0.6953], ["N", 0.9739, 0.7016, 0.8164], ["N", 0.8447, 0.197, 0.9581], ["N", 0.6659, 0.3506, 0.9557], ["Al", 0.6775, 0.4009, 0.6969], ["N", 0.9984, 0.2057, 0.784], ["N", 0.8746, 0.8252, 0.8765], ["Al", 0.6508, 0.8139, 0.8915], ["N", 0.9963, 0.0268, 0.9601], ["N", 0.2055, 0.9233, 0.7463], ["N", 0.3191, 0.193, 0.9589], ["N", 0.1486, 0.8102, 0.9619], ["N", 0.7013, 0.2246, 0.8904], ["N", 0.1425, 0.4589, 0.9115], ["N", 0.1773, 0.6544, 0.6977], ["Al", 0.2114, 0.5359, 0.7248], ["Si", 0.0518, 0.1208, 0.8082], ["Si", 0.6281, 0.8278, 0.7233], ["N", 0.6962, 0.9854, 0.9131], ["Si", 0.3903, 0.647, 0.7724], ["N", 0.6678, 0.831, 0.6451], ["N", 0.9718, 0.4633, 0.6501], ["N", 0.7338, 0.2374, 0.7016], ["Si", 0.1849, 0.6765, 0.9514], ["N", 0.5443, 0.698, 0.7506], ["Si", 0.9005, 0.7817, 0.7889], ["Al", 0.8974, 0.8383, 0.7216], ["N", 0.0041, 0.025, 0.7344], ["N", 0.6513, 0.3029, 0.6529], ["N", 0.0966, 0.1829, 0.9089], ["Si", 0.2012, 0.3547, 0.8941], ["Si", 0.759, 0.379, 0.8689], ["Si", 0.4741, 0.1291, 0.6598], ["N", 0.3313, 0.8999, 0.8032], ["Al", 0.9385, 0.1418, 0.7451], ["Al", 0.1765, 0.7928, 0.83], ["Al", 0.492, 0.8804, 0.8204], ["Al", 0.0283, 0.0053, 0.8899], ["Si", 0.3417, 0.3137, 0.7178], ["N", 0.2969, 0.2142, 0.7522], ["N", 0.8154, 0.1546, 0.6482], ["N", 0.2039, 0.3205, 0.6469], ["Si", 0.5736, 0.052, 0.7147], ["N", 0.0163, 0.3766, 0.741], ["N", 0.4294, 0.6816, 0.8115], ["N", 0.1723, 0.3358, 0.9616], ["N", 0.0621, 0.4906, 0.8079], ["N", 0.6886, 0.4784, 0.8868], ["Al", 0.8244, 0.0173, 0.9452], ["N", 0.7281, 0.2684, 0.7618], ["N", 0.6709, 0.8374, 0.9632], ["Si", 0.5847, 0.3829, 0.8138], ["N", 0.5621, 0.4914, 0.7867], ["N", 0.8383, 0.7136, 0.7553], ["N", 0.5477, 0.8922, 0.6973], ["N", 0.5405, 0.3856, 0.725], ["Al", 0.3638, 0.5518, 0.9338], ["Al", 0.85, 0.5341, 0.9477], ["Al", 0.085, 0.5736, 0.8891], ["N", 0.6378, 0.9166, 0.8555], ["Al", 0.5249, 0.2332, 0.7587], ["Al", 0.0274, 0.3565, 0.9445], ["N", 0.2355, 0.6906, 0.858]]}, "definitions": "The barrier for holes is the channel's valence edge less the insulator's, and that for electrons is the insulator's conduction edge less the channel's. By our own rule, the glass's valence edge passes over one filled level for every 20 anions, which in oxides usually puts it 0.2 to 0.7 eV under the highest, and with nitrogen can put it further. Its conduction edge passes over up to as many empty levels that are spread over fewer than ten atoms.", "run_times": ["r²SCAN and HSE06 on the channel's crystal (8 atoms): 8 s on 16 vCPUs (Intel Xeon).", "melt, quench and vibrations of the glass with PET-MAD, 6 runs (130 atoms): 1,259 to 3,785 s each on 4 vCPUs (AMD EPYC, Intel Xeon).", "r²SCAN relaxation of the glass in the DFT code, 5 runs (130 atoms): 117 to 394 s each on 16 vCPUs (AMD EPYC, Intel Xeon).", "levels of the glass in the DFT code, once with HSE06 and twice with dielectric-dependent PBE0, 5 runs (130 atoms): 137 to 277 s each on 16 vCPUs (AMD EPYC, Intel Xeon).", "r²SCAN relaxation of the glass in the DFT code, with no result: 255 s on 16 vCPUs (Intel Xeon).", "melt and quench of the insulator on the channel with PET-MAD, 10 runs (306 atoms): 851 to 1,942 s each on 16 vCPUs (AMD EPYC, Intel Xeon).", "r²SCAN relaxation of the stack in the DFT code, 10 runs (402 atoms): 151 to 547 s each on 16 vCPUs (AMD EPYC, Intel Xeon)."]}